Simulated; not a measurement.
{"formula": "Ba2CaAl2P4", "space_group": "C2/m", "property": "point defect", "of": {"defect": "C on P's site", "site": ["P", "4i", 0.2109, 0, 0.1747]}, "method": {"name": "HSE06 supercell at one k-point, with the atoms held where r²SCAN+rVV10 left them after a search in PBEsol, and corrected for its size", "program": "VASP 6.6.1, with our DFT code for the band gap and the permittivities, and pydefect 0.10.1 for the correction"}, "notes": ["Charges from +1 to −1 were calculated, in a supercell of 54 atoms whose images lie 10.7 Å apart. There, at one mean-value k-point, away from Γ, VASP relaxed eleven defect structures with PBEsol, and then, with r²SCAN+rVV10, the best at each charge that the defect held. A relaxation stops, often at its first step in the second functional, once it is predicted to gain under 4 meV more in the first or 8 meV in the second, and that gain is counted. One that runs out of steps may have up to 50 meV left. The size correction (after Kumagai and Oba) uses a static permittivity of 14.5 to 17.1 by axis. Of two sites it is on the one that is lowest at a charge of −1, by 1.12 eV in PBEsol. Its other charges were started only there, and on another site its levels may differ.", "Only the nearest neighbours are listed, so longer bonds may be left out.", "A shallow level's depth isn't the hybrid's own, since the model takes its mass and permittivity from the study in r²SCAN."], "caution": "Some of these results are doubtful; see the notes after them.", "structure": {"cell": {"a": 15.568, "b": 4.015, "c": 7.581, "beta": 109.69}, "sites": [["Ba", "4i", 0.1233, 0, 0.5421], ["Ca", "2a", 0, 0, 0], ["Al", "4i", 0.329, 0, 0.0229], ["P", "4i", 0.2109, 0, 0.1747], ["P", "4i", 0.4723, 0, 0.2469]], "relaxed_in": "r²SCAN+rVV10", "starting_structure": "a calculated one from the Alexandria database"}, "values": {"host_band_gap_eV": 1.01, "stable_charges": [0, -1], "transition_levels": [{"charges": "0/-1", "above_valence_band_eV": 0.04, "below_conduction_band_eV": 0.97, "kind": "shallow acceptor"}]}, "ground_state": {"method": "r²SCAN+rVV10", "program": "our DFT code", "energy_above_hull_meV_per_atom": 6, "magnetic_order": "none"}, "notes_on_the_results": {"notes": ["VASP then ran HSE06 on two of the defect's structures and on the perfect cell, with the atoms held. Those are the states that were stable in r²SCAN or might become so, and the hybrid hasn't tested any other charge. The valence-band top is the perfect cell's highest level, moved by r²SCAN's step from its k-point to the true top, and the gap of 1.0 eV is HSE06's by our DFT code.", "As the Fermi level rises through the gap, the defect's charge goes from 0 to −1. (0/−1) is shallow: no deeper state of its hole was found, and a hydrogen-like model with a calculated band mass of 0.77 free-electron masses binds it by roughly 0.04 eV. No positive state was found to be stable in the gap.", "Counting from the valence-band top, the study from r²SCAN+rVV10's energies, in the same gap, has (0/−1) shallow, about 0.04 eV from the valence-band top by a hydrogen-like model.", "At a charge of −1, it has 3 Al at 2.01 Å, 1 Ca at 3.04 Å and 2 Ba at 3.46 to 3.49 Å, where P had 3 Al at 2.46 Å, 1 Ca at 3.10 Å and 3 Ba at 3.40 to 3.49 Å (of which 1 Ba is now 3.88 Å away), and lies 0.4 Å off the site.", "In HSE06 some of the charge is in a band at a charge of 0, so that state is left out.", "These further numbers aren't settled. A state at a charge of 0 isn't counted, since some of the charge is in a band. If it is counted, then by HSE06's own states, at 0 and −1, (0/−1) lies 0.23 eV above the valence-band top. The energy of so spread a hole depends on the cell. At its one k-point, the perfect crystal's highest filled level lies 0.02 eV below the valence-band top, and the hole gains up to 0.10 eV by exchange with itself.", "The remaining notes are on the crystal's structure and ground state.", "At its size, the gap in r²SCAN+rVV10 is typically 20 to 40% too narrow, by our tests, and can be under half the real one."], "on_the_method": {"known_error": "Only two deep acceptors' levels were checked, which were 0.06 and 0.13 eV deeper than measured."}}, "run_times": {"this_property": ["Our DFT code, r²SCAN single point, 2 runs (9 atoms): 9 s (48 k-points) and 17 s (200 k-points) on 4 vCPUs (AMD EPYC).", "Our DFT code, r²SCAN single point with band energies (9 atoms, 108 k-points, bands at 179 k-points): 9 s on 16 vCPUs (AMD EPYC).", "Our DFT code, r²SCAN single point with band energies, 2 runs (9 atoms, 108 k-points): 12 s (bands at 37 k-points) and 20 s (bands at 32 k-points) on 4 vCPUs (AMD EPYC).", "Our DFT code, HSE06 single point with band energies (9 atoms, 80 k-points, bands at 3 k-points): 2.0 min on 16 vCPUs (AMD EPYC).", "Our DFT code, r²SCAN single point with band energies (9 atoms, 96 k-points, bands at 4 k-points): 12 s on 4 vCPUs (AMD EPYC).", "Our DFT code, r²SCAN DFPT Γ-point phonons, permittivity and Born charges with their ground state (9 atoms, 200 k-points, 945-point k-mesh for the density and further k-points of its own for the field's response): 1.7 min on 16 vCPUs (AMD EPYC).", "pydefect, finite-size charge corrections, 12 runs: 2 s each on 4 vCPUs (Intel Xeon), summing to 24 s.", "Its runs, timed or not, include those on the perfect crystal, and the semilocal search for the defect's structures."]}}